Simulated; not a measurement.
{"what": "The passage of one Pt atom through monolayer 1H-MoTe₂ with O in place of one Te of the upper face.", "series": ["Metals through monolayer 1H-MoTe₂ with O in place of one Te of the upper face (the metal changes)", "Pt through openings in monolayer 1H-MoTe₂ (the opening changes)", "Pt through sheets with O in place of one chalcogen of the upper face (the sheet changes)"], "method": "Plane-wave PAW DFT in our DFT code, with a smooth cutoff about 570 eV, Gaussian smearing of 0.01 eV, a dipole correction and a search for lower electronic states at each minimum and top. Structures, and every value that names no other method, are from r²SCAN+rVV10 on Γ alone, at its own lattice constant. The values of HSE06+rVV10, rev-vdW-DF2, RPBE are single points at those structures, and not their own minima or saddles. HSE06's rVV10 has our DFT code's own fitted damping. RPBE has no dispersion. Each value under energies includes the change that r²SCAN+rVV10 gave on a Γ-centred 3×3 k-mesh. The periodic cell is neutral, with one guest, and the sheet free-standing, with no substrate, metal film or field. Energies are static, with no zero-point or thermal terms, and with collinear spin and no spin–orbit coupling.", "search": "The learned potential PET-MAD-S 1.6 proposed the structures: it dropped the atom on up to ten spots of each face (or of one, where they're alike) and put it at 16 random places in the sheet, all within 2.6 Å of the defect's middle, and relaxed 14 ways through, of which 2 had their minima relaxed in DFT. The minima and tops given here were then relaxed in r²SCAN+rVV10, with every atom free and the cell fixed, the tops by a climbing elastic band. The atom was also dropped into the widest channel in r²SCAN+rVV10 itself. The path is the lowest over all those hops, which may be joined through copies by symmetry. Hops that looked far lower than the highest weren't climbed. No path was tried on which the atom stays behind in place of one of the sheet's, so a lower route may exist.", "lab_check": "The barriers are unchecked, as we found no measured one for a metal's passage through a known opening. Against related measurements, mostly on supported sheets or bulk crystals, r²SCAN+rVV10 missed two of our marks. Taking a top under the free atom's energy plus 0.3 eV as passable, it gave 4 of 5 reported outcomes (3 of them inferred with DFT's help), but not the only one that was blocked, Au at bilayer silica. For K on graphene it gave a binding 46% (0.46 eV) stronger, and a height just over 7% lower, than those on graphite, against marks of 25% and 7%. It met our marks on 6 bond lengths in graphene's holes (1.2% off on average; 4 are EXAFS fits of N-doped carbon powders) and on adatoms' sites and magnetism (5 of 6 right, but not Co's site).", "known_errors": "The search can miss a lower path or minimum. A second one, with other random starts and twice the effort, moved 5 of 58 random cases' barriers by over 0.1 eV: one down by 0.4 eV (53%), and four up by 8 to 14%. Another learned potential led DFT to a barrier over 0.1 eV lower in 2 of 27 (by 4 to 5%), and to such a deeper minimum in 1 of 28 (by 7% of its binding). Cells about twice as large moved 10 barriers by 0.05 eV on average (1.5% of their mean, but 45% of the smallest), and their binding energies by up to 7%, though the cases that depend most on the k-mesh weren't among them. In 4 cases VASP, on the same structures, differed by up to 0.02 eV in the barrier (at most 8%) and up to 0.13 eV in the binding energy (29% of that one).", "definitions": "A minimum counts if the guest has pulled none of the sheet's atoms from its place and lies within 3.4 Å of the defect's axis, or else only where no other was found. A landing is the lowest such one that an atom dropped from that side relaxed into, which can lie within the sheet, or at which the proposed paths stopped at over 2.3 Å from the middle on that side, if the way from there has the same top. A barrier is the path's top over that landing, so it leaves out the energy to get away again afterwards. The binding energy is the free atom's and the empty sheet's, less that of the deepest minimum that counts, which needn't lie on the path. A height is over the sheet's middle plane, as that lies about the atom. The solid metal is fcc Pt.", "empty_sheet": {"cell": "Mo21O1Te41", "unstrained_lattice_constant_A": 3.54, "faces_are_alike": false, "widest_straight_channel_radius_to_the_nuclei_A": 1.92, "cell_moment_muB": {"r²SCAN+rVV10": 0.0, "HSE06+rVV10": 0.0, "rev-vdW-DF2": 0.0, "RPBE": 0.0}, "highest_filled_and_lowest_empty_level_from_the_upper_vacuum_eV": {"r²SCAN+rVV10": [-5.13, -4.0], "HSE06+rVV10": [-5.37, -3.89]}, "about": "This is the lowest form that was found from starts near the plain cut. One whose atoms have hopped to other sites could be lower.", "largest_move_as_the_opening_relaxed_A": 0.35}, "free_atom_moment_muB": {"r²SCAN+rVV10": 2.0, "HSE06+rVV10": 2.0, "rev-vdW-DF2": 2.0, "RPBE": 2.0}, "outcome": "A trap lies on the path, out of which the atom has to climb about 1.2 eV in r²SCAN+rVV10, more than the barrier from above. On the way from below the atom meets a trap, out of which it has to climb about 1.0 eV in r²SCAN+rVV10, more than the barrier from that side.", "energies": {"barrier_from_above_eV": {"r²SCAN+rVV10": 0.49, "HSE06+rVV10": 0.55, "rev-vdW-DF2": 0.45, "RPBE": 0.19}, "barrier_from_below_eV": {"r²SCAN+rVV10": 0.78, "HSE06+rVV10": 0.86, "rev-vdW-DF2": 0.72, "RPBE": 0.74}, "binding_energy_eV": {"r²SCAN+rVV10": 3.96, "HSE06+rVV10": 4.12, "rev-vdW-DF2": 3.78, "RPBE": 2.55}, "top_over_the_free_atom_eV": {"r²SCAN+rVV10": -2.85, "HSE06+rVV10": -2.6, "rev-vdW-DF2": -2.8, "RPBE": -1.92}, "top_over_the_deepest_minimum_eV": {"r²SCAN+rVV10": 1.11, "HSE06+rVV10": 1.51, "rev-vdW-DF2": 0.98, "RPBE": 0.64}, "deepest_minimum_over_the_solid_metal_eV": {"r²SCAN+rVV10": 2.15}, "top_over_the_solid_metal_eV": {"r²SCAN+rVV10": 3.26}, "deepest_minimum_over_an_adatom_on_the_perfect_sheet_eV": {"r²SCAN+rVV10": -0.33, "HSE06+rVV10": -0.61, "rev-vdW-DF2": -0.26, "RPBE": 0.08}, "top_over_an_adatom_on_the_perfect_sheet_eV": {"r²SCAN+rVV10": 0.78, "HSE06+rVV10": 0.9, "rev-vdW-DF2": 0.72, "RPBE": 0.72}}, "agreement": {"barrier_from_above": "The 4 functionals span 0.36 eV (73% of r²SCAN+rVV10's value), and agree on the sign.", "binding_energy": "The 4 functionals span 1.57 eV (40% of r²SCAN+rVV10's value), and agree on the sign.", "top_over_the_free_atom": "The 4 functionals span 0.93 eV (33% of r²SCAN+rVV10's value), and agree on the sign."}, "landing_from_above": {"height_A": 1.62, "nearest_neighbours_A": {"O": [2.42], "Te": [2.5, 2.5], "Mo": [2.67, 2.67, 2.77]}, "guest_hirshfeld_moment_muB": 0.0, "guest_bader_charge_e": -0.58, "sheet_bonds_opened": ["Mo–Te from 2.76 to 3.59 Å", "Mo–Te from 2.75 to 3.61 Å"], "largest_move_of_a_sheet_atom_A": 0.64, "cell_moment_muB": {"r²SCAN+rVV10": 0.0, "HSE06+rVV10": 0.0, "rev-vdW-DF2": 0.0, "RPBE": 0.0}, "highest_filled_and_lowest_empty_level_from_the_upper_vacuum_eV": {"r²SCAN+rVV10": [-4.92, -4.13], "HSE06+rVV10": [-5.22, -4.05]}}, "landing_from_below": {"height_A": -2.86, "nearest_neighbours_A": {"Te": [2.51, 2.52, 2.53], "Mo": [2.84]}, "guest_hirshfeld_moment_muB": 0.0, "guest_bader_charge_e": -0.5, "largest_move_of_a_sheet_atom_A": 0.31, "cell_moment_muB": {"r²SCAN+rVV10": 0.0, "HSE06+rVV10": 0.0, "rev-vdW-DF2": 0.0, "RPBE": 0.0}, "highest_filled_and_lowest_empty_level_from_the_upper_vacuum_eV": {"r²SCAN+rVV10": [-5.09, -4.0], "HSE06+rVV10": [-5.35, -3.88]}}, "deepest_minimum": {"height_A": -0.59, "nearest_neighbours_A": {"Te": [2.59, 2.62, 2.66, 2.7], "Mo": [2.62, 2.71, 2.74]}, "guest_hirshfeld_moment_muB": 0.0, "guest_bader_charge_e": -0.68, "sheet_bonds_opened": ["Mo–Te from 2.76 to 3.73 Å", "Mo–Te from 2.73 to 4.59 Å"], "sheet_bonds_made": ["Mo–Mo from 3.53 to 2.70 Å", "Mo–Te from 4.30 to 2.90 Å", "Mo–Te from 4.33 to 2.85 Å"], "largest_move_of_a_sheet_atom_A": 1.49, "cell_moment_muB": {"r²SCAN+rVV10": 0.0, "HSE06+rVV10": 0.0, "rev-vdW-DF2": 0.0, "RPBE": 0.0}, "highest_filled_and_lowest_empty_level_from_the_upper_vacuum_eV": {"r²SCAN+rVV10": [-4.85, -4.32], "HSE06+rVV10": [-5.15, -4.24]}}, "top_of_the_path": {"height_A": -2.74, "nearest_neighbours_A": {"Te": [2.47, 2.49, 2.5]}, "guest_hirshfeld_moment_muB": 0.0, "guest_bader_charge_e": -0.46, "largest_move_of_a_sheet_atom_A": 0.41, "cell_moment_muB": {"r²SCAN+rVV10": 0.0, "HSE06+rVV10": 0.0, "rev-vdW-DF2": 0.0, "RPBE": 0.0}, "highest_filled_and_lowest_empty_level_from_the_upper_vacuum_eV": {"r²SCAN+rVV10": [-5.12, -4.02], "HSE06+rVV10": [-5.36, -3.91]}, "energy_of_bending_the_sheet_alone_eV": 0.78}, "path": {"about": "From above to below, in r²SCAN+rVV10, without the finer mesh. Energies count from the landing from above, and the images' include the smearing's entropy.", "steps": [{"minimum_eV": 0.0, "height_A": 1.62, "nearest_neighbours_A": {"O": [2.42], "Te": [2.5, 2.5], "Mo": [2.67, 2.67, 2.77]}}, {"hop": "climbed", "top_eV": 0.14, "images_height_A": [1.62, 1.81, 2.35, 2.58, 2.72], "images_eV": [0.0, 0.0, 0.14, 0.1, 0.07], "images_cell_moment_muB": [0, 0, 0, 0, 0]}, {"minimum_eV": 0.07, "height_A": 2.72, "nearest_neighbours_A": {"Te": [2.49, 2.5], "Mo": [2.65]}}, {"hop": "climbed", "top_eV": 0.38, "images_height_A": [2.72, 2.42, 1.9, 1.18, 1.16, 0.99, 0.56], "images_eV": [0.07, 0.14, 0.02, 0.09, 0.38, 0.3, -0.22], "images_cell_moment_muB": [0.0, 0.0, 0.0, 0.0, 0.0, 2.0, 0.0], "its_dips_relaxed": [{"minimum_eV": -0.01, "height_A": 1.69, "nearest_neighbours_A": {"O": [2.35], "Te": [2.45, 2.57], "Mo": [2.52, 2.86, 2.88]}}]}, {"minimum_eV": -0.22, "height_A": 0.56, "nearest_neighbours_A": {"O": [2.19], "Mo": [2.56, 2.69, 2.7], "Te": [2.61, 2.66, 2.73]}}, {"hop": "climbed", "top_eV": -0.08, "images_height_A": [0.56, 0.26, -0.06, -0.39, -0.59], "images_eV": [-0.22, -0.08, -0.23, -0.4, -0.65], "images_cell_moment_muB": [0, 0, 0, 0, 0]}, {"minimum_eV": -0.65, "height_A": -0.59, "nearest_neighbours_A": {"Te": [2.59, 2.62, 2.66, 2.7], "Mo": [2.62, 2.71, 2.74]}}, {"hop": "climbed", "top_eV": 0.54, "images_height_A": [-0.59, -0.73, -0.98, -1.44, -1.91, -2.03, -2.74, -3.36], "images_eV": [-0.65, -0.26, -0.33, -0.02, 0.26, 0.19, 0.54, 0.31], "images_cell_moment_muB": [0, 0, 0, 0, 0, 0, 0, 0], "its_dips_relaxed": [{"minimum_eV": -0.34, "height_A": -1.03, "nearest_neighbours_A": {"Mo": [2.37, 2.64, 2.69], "Te": [2.54, 2.61, 2.66]}}, {"minimum_eV": 0.18, "height_A": -2.02, "nearest_neighbours_A": {"Te": [2.44, 2.54, 2.54], "Mo": [2.75, 2.77]}}]}, {"minimum_eV": 0.31, "height_A": -3.36, "nearest_neighbours_A": {"Te": [2.57, 2.57, 2.59]}}, {"hop": "climbed", "top_eV": 0.49, "images_height_A": [-3.36, -3.51, -3.53, -3.17, -2.86], "images_eV": [0.31, 0.45, 0.49, 0.16, -0.2], "images_cell_moment_muB": [0, 0, 0, 0, 0]}, {"minimum_eV": -0.2, "height_A": -2.86, "nearest_neighbours_A": {"Te": [2.51, 2.52, 2.53], "Mo": [2.84]}}], "crosses_this_far_from_the_axis_A": 1.8, "higher_paths_tops_eV": [1.24]}, "structures": {"about": "Cartesian positions in Å, from r²SCAN+rVV10, of the guest and of 24 of the sheet's atoms about its way.", "cell": [[15.928, 3.065, 0.0], [-10.619, 12.261, 0.0], [0.0, 0.0, 18.0]], "empty": ["Mo -1.58 0.92 -0.10", "O 0.00 0.00 0.85", "Te 0.00 0.00 -2.14", "Mo -3.54 4.06 0.02", "Te -1.72 2.95 1.76", "Te -1.78 3.04 -1.80", "Mo 3.52 -2.03 -0.02", "Mo 1.58 0.91 -0.10", "Te 3.41 0.01 1.76", "Te 3.52 0.02 -1.80", "Mo 0.00 4.06 -0.02", "Te 1.72 2.94 1.76", "Te 1.78 3.03 -1.80", "Te 0.00 6.09 1.82", "Te 0.00 6.13 -1.79", "Mo 3.54 4.05 0.02", "Mo -3.52 -2.03 -0.02", "Te -1.69 -2.96 1.76", "Te -1.75 -3.06 -1.80", "Te -3.40 0.02 1.76", "Te -3.52 0.02 -1.80", "Mo 0.00 -1.82 -0.10", "Te 1.69 -2.96 1.76", "Te 1.74 -3.06 -1.80"], "landing_from_above": ["Pt 0.01 1.89 1.66", "Mo -1.51 0.64 -0.15", "O 0.00 -0.38 0.80", "Te 0.00 -0.17 -2.23", "Mo -3.59 4.12 0.10", "Te -1.94 3.38 2.13", "Te -1.67 3.03 -1.50", "Mo 3.54 -2.05 -0.11", "Mo 1.51 0.64 -0.15", "Te 3.37 -0.04 1.74", "Te 3.53 0.01 -1.87", "Mo 0.00 4.32 0.34", "Te 1.95 3.39 2.14", "Te 1.68 3.04 -1.49", "Te 0.00 6.38 2.03", "Te -0.01 6.11 -1.68", "Mo 3.60 4.12 0.11", "Mo -3.55 -2.05 -0.09", "Te -1.71 -3.02 1.66", "Te -1.83 -3.15 -1.93", "Te -3.37 -0.04 1.74", "Te -3.53 0.01 -1.87", "Mo 0.00 -2.06 -0.26", "Te 1.71 -3.04 1.64", "Te 1.82 -3.16 -1.94"], "landing_from_below": ["Pt -1.81 1.05 -3.09", "Mo -1.58 0.92 -0.26", "O -0.04 0.02 0.75", "Te 0.24 -0.14 -2.29", "Mo -3.58 4.08 0.01", "Te -1.71 2.90 1.64", "Te -1.78 3.27 -1.89", "Mo 3.53 -2.04 0.01", "Mo 1.59 0.92 -0.12", "Te 3.40 0.02 1.77", "Te 3.57 0.02 -1.78", "Mo 0.04 4.10 -0.04", "Te 1.70 2.93 1.75", "Te 1.80 3.04 -1.82", "Te 0.00 6.08 1.83", "Te 0.02 6.19 -1.78", "Mo 3.54 4.04 0.03", "Mo -3.52 -2.08 -0.04", "Te -1.69 -2.94 1.75", "Te -1.74 -3.08 -1.82", "Te -3.36 0.03 1.65", "Te -3.72 -0.09 -1.89", "Mo -0.01 -1.84 -0.12", "Te 1.67 -2.95 1.77", "Te 1.77 -3.10 -1.78"], "deepest_minimum": ["Pt -0.44 1.83 -0.81", "Mo -1.56 -0.57 -0.10", "O 0.30 -0.38 0.91", "Te 0.17 -0.24 -2.25", "Mo -3.70 4.22 -0.10", "Te -1.77 2.91 1.22", "Te -1.94 3.53 -2.12", "Mo 3.58 -2.05 0.02", "Mo 1.80 0.69 -0.04", "Te 3.48 -0.03 1.90", "Te 3.62 -0.04 -1.82", "Mo -0.02 4.42 -0.15", "Te 1.60 2.95 1.65", "Te 1.75 3.03 -1.83", "Te -0.01 6.19 1.85", "Te 0.02 6.38 -1.93", "Mo 3.50 4.08 0.03", "Mo -3.81 -2.06 0.05", "Te -1.68 -2.85 1.70", "Te -1.75 -2.94 -1.68", "Te -3.48 0.06 1.78", "Te -3.61 0.04 -1.75", "Mo 0.45 -2.12 -0.09", "Te 1.87 -3.08 1.92", "Te 1.99 -3.21 -1.92"], "top_of_the_path": ["Pt 0.00 2.07 -2.96", "Mo -1.58 0.92 -0.25", "O 0.00 0.03 0.71", "Te 0.01 -0.34 -2.38", "Mo -3.61 4.11 0.06", "Te -1.70 2.94 1.63", "Te -1.99 3.15 -1.91", "Mo 3.52 -2.03 -0.01", "Mo 1.59 0.91 -0.25", "Te 3.34 0.05 1.70", "Te 3.56 0.00 -1.85", "Mo 0.00 4.07 -0.15", "Te 1.69 2.93 1.63", "Te 1.99 3.14 -1.91", "Te -0.01 6.01 1.76", "Te 0.00 6.18 -1.83", "Mo 3.61 4.09 0.06", "Mo -3.52 -2.04 -0.02", "Te -1.70 -2.97 1.77", "Te -1.75 -3.12 -1.76", "Te -3.31 0.04 1.70", "Te -3.55 0.00 -1.85", "Mo -0.01 -1.85 -0.08", "Te 1.69 -2.94 1.78", "Te 1.75 -3.12 -1.75"]}, "run_times": ["relaxation with r²SCAN+rVV10 in our DFT code (3 atoms): 9 s on 8 vCPUs (AMD EPYC).", "starting structures, relaxed by the learned potential PET-MAD-S 1.6 (63 atoms): 37 s on 4 vCPUs (AMD EPYC).", "r²SCAN+rVV10 relaxations in our DFT code, with searches for lower electronic states, 25 runs (63 to 64 atoms): 151 to 3,088 s each on 16 vCPUs (AMD EPYC, Intel Xeon).", "a search for resting places and paths, by the learned potential PET-MAD-S 1.6 (64 atoms): 1,220 s on 8 vCPUs (Intel Xeon).", "r²SCAN+rVV10 climbing elastic band in our DFT code, with a search for lower electronic states at its top, 11 runs (64 atoms): 453 to 9,836 s each on 16 vCPUs (AMD EPYC, Intel Xeon).", "single points in our DFT code, with searches for lower electronic states, by r²SCAN+rVV10, rev-vdW-DF2, RPBE, 6 runs (1 to 64 atoms): 229 to 2,992 s each on 16 vCPUs (AMD EPYC, Intel Xeon).", "HSE06+rVV10 single point in our DFT code, started from r²SCAN+rVV10's, with searches for lower electronic states, 4 runs (64 atoms): 2,232 to 6,177 s each on 16 vCPUs (AMD EPYC, Intel Xeon).", "single points in our DFT code, with searches for lower electronic states, by r²SCAN+rVV10 (63 atoms): 331 s on 16 vCPUs (AMD EPYC).", "HSE06+rVV10 single point in our DFT code, started from r²SCAN+rVV10's, with searches for lower electronic states, 2 runs (1 to 63 atoms): 45 to 64 s each on one H200.", "r²SCAN+rVV10 relaxation of the solid metal in our DFT code (1 atoms): 10 s on 8 vCPUs (AMD EPYC)."]}